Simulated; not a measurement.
{"formula": "Cs2PuI2Cl4", "space_group": "C2/m", "property": "band gap", "method": {"name": "HSE06, without phonons or spin–orbit coupling", "program": "dft", "known_error": "We have no test on such magnets, and in our tests on four magnetic dioxides of actinides HSE06 missed the measured gap by 0.3 eV on average."}, "notes": ["Whether the gap is direct is judged in the zone of the magnetic cell, which is twice as large as the crystal's primitive cell and folds its bands.", "Spin–orbit coupling, which is left out, splits a partly filled f shell, and may change this gap markedly.", "The remaining notes are on the crystal's structure and ground state.", "A partly filled 5f shell has several states in r²SCAN, and a calculation can end in one that is up to 0.1 eV per atom above the lowest, with another gap and another ranking of the magnetic orders.", "r²SCAN puts the filled 5f levels of plutonium too high and the empty ones too low, so the real gap may be much wider than r²SCAN's, as it was by 1.5 to 2 eV in our tests of three dioxides.", "r²SCAN+rVV10 can choose the wrong magnetic order, or give one to a crystal that really has none."], "caution": "The crystal's structure or ground state is in some doubt; see the notes after the results.", "structure": {"cell": {"a": 13.144, "b": 7.888, "c": 7.921, "beta": 125.92}, "sites": [["Cs", "4i", 0.2471, 0, 0.7335], ["Pu", "2a", 0, 0, 0], ["I", "4i", 0.2802, 0, 0.26], ["Cl", "8j", 0.013, 0.2289, 0.247]], "relaxed_in": "r²SCAN+rVV10", "starting_structure": "a calculated one, made by putting other elements into a structure from the Materials Project or the Crystallography Open Database and relaxing it with the learned potential PET-OMat"}, "values": {"band_gap_eV": 1.91, "gap_type": "indirect", "least_direct_gap_eV": 2.04, "band_gap_with_spin_orbit_eV": null}, "ground_state": {"method": "r²SCAN+rVV10", "program": "dft", "energy_above_hull_meV_per_atom": 21, "band_gap_eV": 0.85, "band_gap_with_spin_orbit_eV": 0.82, "magnetic_order": "antiferromagnetic"}, "notes_on_the_results": {"notes": ["HSE06 with spin–orbit coupling isn't set up here for magnets. The change that the coupling makes in r²SCAN+rVV10 would leave a gap of 1.88 eV, but what it does to this partly filled shell there needn't hold in HSE06.", "The remaining notes are on the crystal's structure and ground state.", "The ground state's moments on plutonium are the spins alone, without the orbital moments that spin–orbit coupling brings. The real moments on plutonium, and their order, may be quite different, or they may vanish."]}, "run_times": {"this_property": ["HSE06 single point with band energies, 2 runs (18 atoms, 15 k-points, bands at 6 k-points, spin-polarised): 15 to 16 min each on 32 vCPUs (Intel Xeon).", "PBEsol+U single point, 2 runs (18 atoms, 4 k-points, spin-polarised): 25 to 30 s each on 4 vCPUs (Intel Xeon).", "PBEsol+U search for the lowest filling of the orbitals (18 atoms, 4 k-points, spin-polarised, light settings): 4.1 min on 4 vCPUs (Intel Xeon).", "Together these used 17 vCPU-hours."]}}